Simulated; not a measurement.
{"formula": "Ag2HgSiTeS3", "space_group": "Cm", "property": "band gap", "method": {"name": "HSE06, without phonons or spin–orbit coupling, but for the values that name the coupling", "program": "dft", "known_error": "In our tests on 80 compounds of Cu or Ag, HSE06 missed the measured gap by 0.35 eV on average, and was usually too narrow."}, "notes": ["HSE06's band edges were sought on its k-mesh, at points where the ground state's bands lie at or near their edges, and where its own levels pointed to a narrower gap. So a place that symmetry doesn't fix is usually taken from those bands, and is only rough.", "The change that spin–orbit coupling makes to the gap is from HSE06 made self-consistent with it.", "Coordinates of k are in the reciprocal axes of the conventional cell."], "values": {"band_gap_eV": 1.1, "gap_type": "indirect", "valence_top_at": "near k = (0.76, 0, −0.19)", "conduction_bottom_at": "Γ", "least_direct_gap_eV": 1.32, "least_direct_gap_at": "Γ", "band_gap_with_spin_orbit_eV": 1.09, "least_direct_gap_with_spin_orbit_eV": 1.29}, "structure": {"cell": {"a": 8.231, "b": 7.89, "c": 7.065, "beta": 124.13}, "sites": [["Ag", "4b", 0, 0.2003, 0], ["Hg", "2a", 0.4474, 0, 0.4881], ["Si", "2a", 0.9356, 0, 0.4558], ["Te", "2a", 0.3026, 0, 0.7521], ["S", "2a", 0.8252, 0, 0.6646], ["S", "4b", 0.3562, 0.2822, 0.2413]], "relaxed_in": "r²SCAN+rVV10", "starting_structure": "a calculated one from the Open Quantum Materials Database"}, "ground_state": {"method": "r²SCAN+rVV10", "program": "dft", "energy_above_hull_meV_per_atom": 68, "band_gap_eV": 0.53, "band_gap_with_spin_orbit_eV": 0.53, "magnetic_order": "none"}, "run_times": {"this_property": ["HSE06 single point with band energies, 2 runs (8 atoms): 13 s (3×3×3 k-mesh, bands at 1 k-point) and 24 s (75 k-points, bands at 3 k-points) on 16 vCPUs (AMD EPYC).", "HSE06+SOC single point with band energies (8 atoms, 3×3×3 k-mesh, bands at 1 k-point): 1.9 min on 16 vCPUs (AMD EPYC).", "Together these used 41 vCPU-minutes."]}}